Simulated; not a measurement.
{"material": "amorphous As₃₁Te₅₃Se₁₆", "family": "selector and phase-change alloys", "design": {"base": "Te", "second": "As", "second_percent": 31, "third": "Se", "third_percent": 16, "fourth": null, "fourth_percent": 0}, "nominal_atomic_percent": {"As": 31.0, "Se": 16.0, "Te": 53.0}, "method": "One cell of this glass, which learned potentials quenched from the melt and DFT then relaxed. One cell's values scatter about the glass's. The melts were cooled under a load, which was chosen to bring six trial glasses near their measured densities. So fast a quench leaves more disorder than a real glass has, and the composition may really crystallise or unmix. VASP then calculated the cells in r²SCAN+rVV10 at one k-point, without spin. A cell counts as relaxed if no force is over 0.15 eV/Å. A learned potential proposes how the ions follow a strain or a field, and directions in which it slides are pinned. That can leave one cell's modulus a fifth too high. The moduli are Voigt's averages, an upper bound. Neighbours are counted within 0.4 Å of the sum of their covalent radii but not across four-membered rings, and their means are over the atoms. The mean bond length averages each kind of bond's median. The formation energy is from the elements' crystals and molecules, whose runs had their own cutoff and k-meshes, with no correction. The electrons' responses are plain r²SCAN's. The spectrum is of independent electrons on a finer mesh, with the empty bands raised by HSE06's shift. Tauc's line is fitted where α is 100,000 to 400,000 per cm. The index is at 1550 nm, from that spectrum alone. The index leaves out the defects' absorption, below the Tauc gap or under 0.25 eV in r²SCAN. A nearly gapless cell's index can be a fifth from the others'.", "check_against_measurements": {"summary": "Against measurements on chalcogenide films and glasses, this method's mean error, and its root-mean-square error in a change, were: density 3% low and 4% (32 cases, and 1 with no value); Young's modulus 14% low and 20% (32 cases); index 7% high and 11% (18 cases); dielectric constant κ 4% high and 24% (8 cases, and 2 with no value); Tauc gap 22% low and 29% (27 cases). Over amorphous materials of all sorts, they were 1% high and 2% for 50 bond lengths, and 1% high and 13% for 53 coordination numbers. Between like materials the Tauc gap did no better than predicting no change. There were too few cases to judge dielectric constant κ. No formation energy or thermal conductivity was compared.", "properties": {"density": {"bar": "met", "least_change_taken_as_resolved": "10%"}, "Young's modulus": {"bar": "missed, with an error in a change of 20%, against a bar of 13% and 44% for predicting no change", "least_change_taken_as_resolved": "22%"}, "refractive index": {"bar": "missed, with an error in a change of 11%, against a bar of 3.5% and 22% for predicting no change", "least_change_taken_as_resolved": "13%"}, "mean bond length": {"bar": "missed, with an error in a change of 2.7% among films, against a bar of 2% and 22% for predicting no change", "least_change_taken_as_resolved": "4%"}, "mean coordination number": {"bar": "missed, with an error in a change of 13% (15% among films), against a bar of 10% and 69% for predicting no change", "least_change_taken_as_resolved": "17%"}}, "failed": {"Tauc gap, between like materials": "an error in a change of 29%, against a bar of 9% and 24% for predicting no change"}}, "atoms_in_the_cell": {"As": 30, "Se": 16, "Te": 52}, "density_g_per_cm3": 5.286, "youngs_modulus_gpa": 16.861, "mean_coordination": 2.49, "mean_bond_length_angstrom": 2.662, "formation_energy_ev_per_atom": 0.074, "bulk_modulus_gpa": 14.061, "shear_modulus_gpa": 6.484, "failures": [], "structure_from_the_learned_potential": {"cubic_cell_side_angstrom": 14.497, "positions_angstrom": {"As": [[0.403, 2.427, 3.091], [13.243, 3.49, 4.642], [5.022, 2.652, 4.995], [12.76, 13.733, 1.837], [13.3, 7.18, 1.849], [8.268, 2.867, 6.587], [14.13, 3.884, 12.265], [5.254, 3.488, 8.678], [8.789, 11.338, 12.549], [4.047, 0.825, 13.71], [4.183, 7.856, 13.484], [1.428, 6.119, 7.225], [9.584, 10.718, 2.021], [9.917, 9.921, 10.886], [13.913, 0.249, 3.807], [3.847, 6.421, 4.917], [7.53, 8.815, 14.365], [7.511, 2.218, 13.572], [4.676, 7.046, 8.401], [8.274, 10.37, 5.021], [8.637, 2.868, 4.129], [1.098, 1.165, 10.39], [1.788, 11.483, 10.1], [9.739, 11.341, 6.792], [13.496, 4.455, 9.907], [13.745, 10.402, 2.932], [1.119, 9.819, 4.471], [13.159, 7.979, 9.382], [8.826, 8.168, 8.088], [10.894, 7.2, 13.387]], "Se": [[2.799, 8.129, 7.277], [10.805, 9.237, 7.203], [12.173, 8.601, 3.416], [5.553, 7.841, 11.48], [7.238, 10.651, 1.504], [0.009, 9.262, 0.934], [5.96, 7.099, 0.46], [9.192, 7.777, 11.78], [3.657, 5.123, 9.513], [5.238, 2.239, 10.717], [7.284, 8.555, 6.282], [11.803, 6.136, 10.279], [11.955, 1.441, 4.619], [1.847, 3.035, 11.709], [5.536, 5.812, 6.508], [8.014, 10.031, 9.396]], "Te": [[0.104, 13.935, 14.494], [0.898, 6.631, 9.783], [0.678, 6.1, 3.463], [4.961, 14.259, 9.856], [7.461, 4.882, 9.423], [0.455, 6.242, 13.201], [13.846, 7.05, 5.953], [10.434, 0.507, 13.436], [2.793, 8.713, 2.07], [13.062, 12.394, 11.442], [5.01, 8.5, 3.796], [10.831, 11.216, 14.174], [7.788, 14.439, 0.472], [11.589, 12.113, 5.034], [10.155, 6.082, 5.028], [6.581, 5.509, 11.913], [4.606, 10.464, 13.24], [6.13, 13.802, 12.674], [14.141, 10.589, 6.723], [0.283, 2.734, 7.172], [8.868, 13.456, 10.914], [3.575, 11.931, 6.657], [9.071, 0.413, 7.064], [9.487, 7.574, 1.129], [6.533, 13.8, 7.088], [8.661, 4.043, 0.554], [0.948, 13.017, 7.333], [13.377, 9.359, 11.633], [11.443, 2.401, 10.01], [2.015, 12.234, 3.879], [10.618, 4.528, 13.116], [11.197, 1.375, 1.509], [13.091, 0.789, 12.368], [12.849, 0.931, 8.077], [11.25, 12.724, 9.441], [3.387, 11.502, 1.445], [2.155, 13.605, 11.688], [5.181, 3.074, 14.39], [6.234, 11.993, 4.825], [9.519, 13.083, 3.342], [11.591, 4.83, 2.849], [2.608, 1.279, 8.065], [10.531, 4.18, 7.086], [3.939, 0.001, 1.634], [7.573, 5.282, 3.867], [13.468, 3.147, 0.984], [1.678, 4.905, 0.811], [4.622, 4.541, 3.132], [6.66, 1.342, 3.405], [1.757, 9.924, 12.265], [4.285, 11.095, 9.352], [3.03, 1.086, 4.923]]}}, "structure_relaxed_by_dft": {"cubic_cell_side_angstrom": 14.717, "positions_angstrom": {"As": [[0.285, 2.433, 3.048], [13.437, 3.723, 4.56], [5.046, 2.782, 5.005], [12.801, 13.956, 1.897], [13.689, 7.208, 1.876], [8.306, 2.915, 6.585], [14.493, 4.047, 12.337], [5.31, 3.432, 8.819], [8.936, 11.307, 12.824], [4.067, 0.795, 14.183], [4.157, 8.078, 13.719], [1.609, 6.359, 7.3], [9.723, 10.76, 2.07], [10.095, 9.894, 11.146], [13.897, 0.325, 3.914], [4.073, 6.556, 5.058], [7.556, 8.933, 14.555], [7.634, 2.233, 13.726], [4.895, 6.946, 8.588], [8.352, 10.464, 5.214], [8.666, 2.954, 4.137], [1.049, 1.122, 10.354], [1.764, 11.758, 10.136], [9.966, 11.344, 6.92], [13.741, 4.668, 10.027], [13.891, 10.503, 2.896], [1.012, 10.165, 4.598], [13.383, 8.18, 9.514], [9.023, 8.181, 8.252], [10.959, 7.297, 13.615]], "Se": [[3.129, 8.244, 7.452], [10.993, 9.189, 7.266], [12.413, 8.603, 3.357], [5.341, 7.966, 11.581], [7.393, 10.78, 1.468], [0.134, 9.322, 1.002], [5.923, 7.25, 0.453], [9.235, 7.781, 12.002], [3.641, 5.07, 9.55], [5.389, 2.033, 10.759], [7.428, 8.614, 6.488], [12.004, 6.323, 10.399], [12.029, 1.7, 4.645], [1.858, 3.002, 11.603], [5.751, 5.8, 6.606], [8.276, 10.074, 9.56]], "Te": [[0.107, 14.242, 0.228], [0.914, 6.878, 9.825], [0.772, 6.181, 3.623], [4.901, 14.321, 9.796], [7.407, 4.91, 9.713], [1.156, 6.083, 13.265], [14.275, 7.376, 5.967], [10.68, 0.42, 13.648], [2.837, 8.918, 2.3], [13.345, 12.744, 11.691], [5.213, 8.635, 3.89], [10.979, 11.322, 14.455], [7.947, 14.651, 0.384], [11.721, 12.171, 5.079], [10.304, 6.158, 4.965], [6.405, 5.655, 12.141], [4.708, 10.645, 13.662], [6.093, 13.991, 13.149], [14.147, 10.88, 6.808], [0.226, 2.85, 7.267], [9.063, 13.466, 11.266], [3.278, 12.229, 6.527], [9.501, 0.596, 6.974], [9.486, 7.61, 1.094], [7.35, 13.671, 7.686], [8.708, 4.153, 0.439], [0.833, 13.283, 7.438], [13.709, 9.562, 11.779], [11.828, 2.598, 10.357], [1.775, 12.582, 3.82], [10.884, 4.623, 13.443], [11.259, 1.37, 1.524], [13.433, 0.788, 12.741], [12.888, 1.235, 8.118], [11.412, 12.932, 9.75], [3.47, 11.614, 1.571], [2.478, 13.965, 11.529], [5.316, 3.048, 14.6], [6.381, 12.228, 5.493], [9.606, 13.094, 3.347], [11.826, 4.93, 2.746], [2.53, 1.325, 7.998], [10.406, 4.474, 7.156], [3.812, 0.133, 1.946], [7.657, 5.372, 3.789], [13.627, 3.193, 0.873], [1.565, 4.577, 0.888], [4.767, 4.733, 3.165], [6.667, 1.38, 3.472], [1.765, 10.122, 12.292], [4.188, 11.315, 9.204], [2.973, 1.303, 4.887]]}}, "run_times": ["melt and quench on a learned NEP in LAMMPS, and an anneal on PET-MAD-S 1.6, 6 runs (98 to 102 atoms): 668 to 723 s each on 4 vCPUs (Intel Xeon).", "r²SCAN+rVV10 relaxation in VASP, 6 runs (98 to 102 atoms): 1,027 to 2,093 s each on 16 vCPUs (AMD EPYC, Intel Xeon).", "a step, with no result, 4 runs: 88 to 158 s each on 16 vCPUs (AMD EPYC).", "r²SCAN+rVV10 elastic constants in VASP, 6 runs (98 to 102 atoms): 894 to 2,046 s each on 16 vCPUs (AMD EPYC, Intel Xeon).", "HSE06 levels in VASP, 4 runs (98 to 102 atoms): 189 to 269 s each on 16 vCPUs (AMD EPYC, Intel Xeon).", "r²SCAN optical spectrum in VASP, 4 runs (98 to 102 atoms): 376 to 1,090 s each on 16 vCPUs (AMD EPYC, Intel Xeon)."]}